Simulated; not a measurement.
{"formula": "Cd2GeAs4", "space_group": "Pnma", "property": "Seebeck coefficient against doping and temperature", "of": {"carriers": "electrons"}, "method": {"name": "Boltzmann equation at a constant relaxation time, on HSE06's bands with spin–orbit coupling, as our own script fitted them to its levels and r²SCAN's", "program": "The DFT code and BoltzTraP2 26.3.1", "known_error": "In our tests on 16 doped crystals with gaps under 1 eV in r²SCAN, it missed 66 measured coefficients by 20 μV/K in the median, and nine in ten by under 70. Our checks add no k-points between the lines that a note describes, so a value can occasionally be off by several times what they show, above all where many bands cross near an edge, as in a supercell."}, "notes": ["Each mass is that of one parabolic band with as many electrons and the same conductivity or Seebeck coefficient. Those are of the electrons alone, and count the undoped crystal's own among them.", "The values without an axis are for grains of all orientations side by side.", "While one sign of carrier conducts, the coefficient depends on how the relaxation time changes with energy, and not on its length. The second set of values has scattering in proportion to the density of states, which in doped crystals missed measurements by more, nearly always falling short, and sometimes had the wrong sign.", "The highest power factor is sought among the dopings of 10¹⁷ to 10²¹ per cm³ that give the coefficient the carriers' own sign, and leave the Fermi level within 0.5 eV of the gap.", "Doping only moves the Fermi level in the static crystal's bands, which is crude at 10²¹ per cm³. Phonon drag and polarons are left out, and whether the crystal can be so doped or so heated isn't calculated."], "caution": "Some of these results are doubtful; see the notes after them.", "values": {"net_doping_per_cm3": [1e+18, 1e+19, 1e+20, 1e+21], "seebeck_coefficient_microvolt_per_K": {"300 K": [null, null, -88, -15], "600 K": [-466, -281, -151, -34], "900 K": [-411, -364, -199, -56]}, "seebeck_coefficient_with_scattering_by_density_of_states_microvolt_per_K": {"300 K": [null, null, 22, -7], "600 K": [-360, null, null, -11], "900 K": [-348, -239, null, -13]}, "seebeck_coefficient_by_axis_microvolt_per_K": {"a": {"300 K": [-315, -139, -93, -3], "600 K": [-456, -274, -160, -20], "900 K": [-294, -361, -203, -45]}, "b": {"300 K": [-329, -156, -107, -24], "600 K": [-489, -306, -177, -47], "900 K": [-458, -394, -225, -69]}, "c": {"300 K": [null, null, null, -5], "600 K": [null, null, null, -17], "900 K": [-416, -339, -171, -39]}}, "conductivity_over_relaxation_time_1e18_per_ohm_m_s": {"300 K": [null, null, 11, 58], "600 K": [0.14, 1.3, 10, 54], "900 K": [0.15, 1.0, 8.7, 50]}, "conductivity_over_relaxation_time_by_axis_1e18_per_ohm_m_s": {"a": {"300 K": [0.091, 0.82, 4.7, 29], "600 K": [0.065, 0.61, 4.5, 26], "900 K": [0.079, 0.47, 4.0, 23]}, "b": {"300 K": [0.16, 1.6, 13, 95], "600 K": [0.14, 1.4, 12, 90], "900 K": [0.18, 1.2, 11, 83]}, "c": {"300 K": [null, null, null, 51], "600 K": [null, 1.9, null, 48], "900 K": [0.2, 1.4, 11, 45]}}, "undoped_seebeck_coefficient_microvolt_per_K": {"300 K": null, "600 K": -319, "900 K": -207}, "undoped_seebeck_coefficient_with_scattering_by_density_of_states_microvolt_per_K": {"300 K": null, "600 K": -440, "900 K": -258}, "undoped_seebeck_coefficient_by_axis_microvolt_per_K": {"a": {"300 K": -617, "600 K": -152, "900 K": 27}, "b": {"300 K": null, "600 K": -329, "900 K": -277}, "c": {"300 K": null, "600 K": null, "900 K": -262}}, "undoped_conductivity_over_relaxation_time_1e18_per_ohm_m_s": {"300 K": null, "600 K": 0.0061, "900 K": 0.1}, "undoped_conductivity_over_relaxation_time_by_axis_1e18_per_ohm_m_s": {"a": {"300 K": 1.9e-06, "600 K": 0.0033, "900 K": 0.062}, "b": {"300 K": null, "600 K": 0.0064, "900 K": 0.11}, "c": {"300 K": null, "600 K": null, "900 K": 0.13}}, "undoped_carriers_of_each_sign_per_cm3": {"300 K": 15000000000000.0, "600 K": 3.2e+16, "900 K": 6.5e+17}, "fermi_level_above_the_conduction_band_bottom_eV": {"300 K": [-0.03, 0.05, 0.19, 0.43], "600 K": [-0.13, -0.01, 0.15, 0.43], "900 K": [-0.26, -0.1, 0.1, 0.41]}, "conductivity_mass_in_electron_masses": {"300 K": [null, null, 0.25, 0.49], "600 K": [0.21, 0.22, 0.28, 0.52], "900 K": [0.27, 0.28, 0.32, 0.56]}, "seebeck_mass_in_electron_masses": {"300 K": [null, null, 0.66, 0.51], "600 K": [0.41, 0.44, 0.67, 0.57], "900 K": [0.56, 0.58, 0.69, 0.63]}, "highest_power_factor_over_relaxation_time_1e10_W_per_m_K2_s": {"300 K": null, "600 K": 26, "900 K": 38}, "doping_at_that_power_factor_per_cm3": {"300 K": null, "600 K": 2e+20, "900 K": 2e+20}, "seebeck_coefficient_at_that_power_factor_microvolt_per_K": {"300 K": null, "600 K": -119, "900 K": -149}, "with_a_coefficient_of_at_least_100_microvolt_per_K": {"highest_power_factor_over_relaxation_time_1e10_W_per_m_K2_s": {"300 K": null}, "doping_at_that_power_factor_per_cm3": {"300 K": null}, "seebeck_coefficient_at_that_power_factor_microvolt_per_K": {"300 K": null}}, "gap_of_these_bands_eV": 0.66}, "structure": {"cell": {"a": 7.292, "b": 7.466, "c": 12.738}, "sites": [["Cd", "8d", 0.0948, 0.021, 0.1298], ["Ge", "4c", 0.4184, 0.25, 0.9184], ["As", "4c", 0.0942, 0.25, 0.9622], ["As", "4c", 0.1103, 0.25, 0.4219], ["As", "8d", 0.0439, 0.5108, 0.6749]], "relaxed_in": "r²SCAN", "starting_structure": "a measured one from the Crystallography Open Database"}, "ground_state": {"method": "r²SCAN", "program": "dft", "energy_above_hull_meV_per_atom": 2, "magnetic_order": "none"}, "notes_on_the_results": {"notes": ["The bands are r²SCAN's, corrected by a fit to HSE06's own levels at 35 k-points. Near the edges the fit misses a point that is left out of it by about 3 meV, on average.", "The bands have a gap of 0.66 eV, against a gap of 0.39 eV in r²SCAN with spin–orbit coupling.", "The sums count the calculated bands' states within 1.2 eV of the band edges, with BoltzTraP2's limit on the Fermi function's argument (fd._FD_XMAX) set to 60. For the second set, our script finds the mean squared velocity at each energy in bins of 0.005 meV, on up to eight randomly shifted k-meshes.", "BoltzTraP2 interpolated the bands from 727 k-points that symmetry leaves distinct, and misses further points near the edges by about 1 meV. The crystal's lattice planes lie up to 12.7 Å apart, so each k-point near a band edge was put on a line of 12 across the zone, at right angles to those planes. As a check, the sums were repeated with lines of half as many, and with a Fourier series that is smoother from one line to the next, each time with other random shifts. That changes the given tables of Seebeck coefficients and conductivities by 5% or less, with a coefficient's size taken as at least 86 μV/K and at most 500. Any that it changes by over 5%, or doesn't give, is null, as is an axis's coefficient wherever its conductivity is. So is any mass or power factor that rests on one, or itself changes by over 10%, or whose best doping isn't settled.", "The undoped crystal's own electrons and holes change the coefficient by 10 μV/K or more up to 10¹⁸ per cm³ at 900 K, and the second set's often at heavier doping and lower temperature too. Those values hang on the gap, and on giving electrons and holes the same relaxation time.", "The undoped values hang on the gap, and the coefficient above all on the assumption that electrons and holes have the same relaxation time. At 300 and 600 K they hold only for a perfect crystal, since a real one's defects can outnumber so few carriers.", "The remaining notes are on the crystal's structure and ground state.", "In r²SCAN, a gap as narrow as this crystal's is often half the real one, or less."]}, "run_times": {"this_property": ["r²SCAN+SOC single point with band energies, 14 runs (28 atoms, 36 k-points): from 45 s (bands at 7 k-points) to 2.2 min (bands at 30 k-points) on 16 vCPUs (AMD EPYC), summing to 22 min.", "Gaussian-process model of a hybrid's correction to the bands, 3 runs: 2 s each on 4 vCPUs (AMD EPYC), summing to 6 s.", "HSE06+SOC single point with band energies, 5 runs (28 atoms, 8 k-points, bands at 6 k-points, light settings): 4.5 to 6.8 min each on 32 vCPUs (Intel Xeon), summing to 29 min.", "r²SCAN+SOC single point with band energies, 12 runs (28 atoms, 36 k-points): from 1.7 min to 7.1 min (both of those: bands at 35 k-points) on 16 vCPUs (Intel Xeon), summing to 33 min.", "BoltzTraP2, band interpolation and Boltzmann transport, 3 runs (28 atoms, 13 bands): from 17 s (607 irreducible k-points) to 22 s (727 irreducible k-points) on 4 vCPUs (AMD EPYC), summing to 56 s.", "Together these used 30 vCPU-hours."]}}